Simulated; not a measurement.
{"title": "Ti dissolved in HfN", "series": ["Guests in HfN, between the sites", "Guests in HfN, on the Hf site", "Ti in conducting nitrides, between the sites", "Ti in conducting nitrides, on a metal's site"], "method": "Plane-wave PAW DFT in our DFT code, in a neutral periodic cell of the ideal crystal, of fixed size, at 0 K, with no zero-point energy or spin–orbit coupling. The learned potential PET-OMat-S 1.0 proposed starting structures, and gives none of the values. r²SCAN relaxed them with quicker settings: a 2×2×2 k-mesh, a smearing of 0.2 eV, coarser grids, larger cores for a host's late metals, and plane waves that fade out around 390 eV. r²SCAN's energies are single points at those structures, on a 6×6×6 mesh (interpolated from a coarser one) with that cutoff at 510 eV and a search for lower electronic and magnetic states, and are extrapolated from a smearing of 0.1 eV to none. PBEsol, RPBE and optB86b-vdW gave single points on the coarse mesh, with spin only where r²SCAN has moments and with those structures stretched to each one's own lattice, and take r²SCAN's correction for the mesh.", "definitions": "A solution energy is that of putting one guest atom in the crystal, and is positive where that costs energy. The guest comes from hexagonal close-packed Ti. A removed host atom goes to a reservoir at either of two limits. Each is where the host meets that pure element (hexagonal close-packed Hf; N₂ gas) or, if that comes first, where the other element's vacancies cost nothing. Each method has its own limits, which are named as in r²SCAN. These are outer bounds, which ignore antisites, the host's other compounds and any that the guest would form. A relaxation volume is by how much the defect would swell a free crystal, from the cell's pressure. The strain energy is roughly what that swelling would take off the solution energy, and hasn't been taken off. A route's highest saddle includes the making of any vacancy, and so is its activation energy in equilibrium, along its easiest direction. Routes and sites that aren't listed aren't compared, and may be lower.", "known_errors": "These solution energies haven't been checked against measurements. Interstitials' barriers in compounds haven't been checked against measurements. In compounds, activation energies were on average 51% off the measured ones, and 9 of 10 were too high. That misses our mark for the values. In tests, a final mesh 1.6 times as dense moved 9 solution energies by 0.03 eV on average (0.9% of their size, and 0.06 eV at most). Cells of twice the size moved 15 solution energies by 0.05 eV on average (1.4% of their size, and 0.19 eV at most). VASP in our DFT code's place moved 9 solution energies by 0.01 eV on average (0.3% of their size, and 0.03 eV at most).", "host": {"name": "HfN", "structure": "rock salt", "space_group": "Fm-3m (225)", "r²SCAN lattice constants, Å": [4.526, 4.526, 4.526], "r²SCAN bulk modulus, GPa": 282, "supercell": "128 sites, at least 12.8 Å from their images", "formation energy, eV per atom": {"r²SCAN": -1.88, "PBEsol": -1.88, "RPBE": -1.46, "optB86b-vdW": -1.88}, "r²SCAN mean Bader charges, e": {"Hf": 2.02, "N": -2.02}, "r²SCAN chemical potentials, in eV from the pure elements'": {"Hf-rich (where N vacancies cost nothing)": {"Hf": -0.43, "N": -3.33}, "N-rich (where Hf vacancies cost nothing)": {"Hf": -1.31, "N": -2.44}}}, "sites": {"on the Hf site": {"solution energy, eV": {"against pure Hf": {"r²SCAN": -0.05, "PBEsol": 0.07, "RPBE": -0.03, "optB86b-vdW": 0.02}, "Hf-rich (where N vacancies cost nothing)": {"r²SCAN": -0.48, "PBEsol": -0.28, "RPBE": -0.4, "optB86b-vdW": -0.29}, "N-rich (where Hf vacancies cost nothing)": {"r²SCAN": -1.36, "PBEsol": -2.17, "RPBE": -1.17, "optB86b-vdW": -1.95}}, "agreement": "r²SCAN, PBEsol, RPBE and optB86b-vdW put its value against pure Hf from -0.05 to 0.07 eV, a spread of 240% of r²SCAN's value, and differ on its sign.", "in r²SCAN": {"guest's nearest atoms' distances, Å": {"N": [2.25, 2.25, 2.25, 2.25, 2.25, 2.25]}, "guest's Bader charge, e": 1.63, "guest's Bader volume, Å³": 9.1, "guest's moment, μB": 0.0, "relaxation volume, Å³": -3.2, "those distances in the perfect crystal, Å": {"N": [2.26, 2.26, 2.26, 2.26, 2.26, 2.26]}, "guest's distance from the site, Å": 0.0, "largest move of a host atom, Å": 0.03, "strain energy of the fixed cell, eV": 0.01, "atoms around the guest (x y z from it, Å)": "N -2.25 0.00 0.00; N 0.00 0.00 -2.25; N 0.00 0.00 2.25; N 0.00 -2.25 0.00; N 0.00 2.25 0.00; N 2.25 0.00 0.00; Hf -2.24 -2.24 0.00; Hf -2.24 0.00 -2.24; Hf 0.00 -2.24 -2.24; Hf 0.00 2.24 2.24; Hf 2.24 0.00 2.24; Hf 2.24 2.24 0.00; Hf -2.24 0.00 2.24; Hf -2.24 2.24 0.00; Hf 0.00 -2.24 2.24; Hf 0.00 2.24 -2.24; Hf 2.24 -2.24 0.00; Hf 2.24 0.00 -2.24"}}, "added, as an interstitial": {"solution energy, eV": {"r²SCAN": 9.24, "PBEsol": 9.15, "RPBE": 8.84, "optB86b-vdW": 8.97}, "agreement": "r²SCAN, PBEsol, RPBE and optB86b-vdW put it from 8.84 to 9.24 eV, a spread of 4% of r²SCAN's value.", "in r²SCAN": {"form": "The guest lies off the sites, 1.17 Å from the nearest. Empty or shared site: Hf (1.2 Å from the guest). An atom of Hf (2.1 Å from the guest) lies off the sites, 2.08 Å from an atom of N.", "guest's nearest atoms' distances, Å": {"N": [1.99, 1.99, 1.99], "Hf": [2.13, 2.57, 2.57, 2.57]}, "guest's Bader charge, e": 0.99, "guest's Bader volume, Å³": 9.0, "guest's moment, μB": 0.0, "relaxation volume, Å³": 22.4, "atoms around the guest (x y z from it, Å)": "N -1.81 0.58 0.58; N 0.58 -1.81 0.58; N 0.58 0.58 -1.81; Hf 1.23 1.23 1.23; Hf -1.75 -1.75 0.70; Hf -1.75 0.70 -1.75; Hf 0.70 -1.75 -1.75; N -1.61 -1.62 -1.62; Hf -1.52 0.68 2.86; Hf 0.68 -1.52 2.86; Hf -1.52 2.86 0.67; Hf 0.68 2.86 -1.53; Hf 2.86 -1.53 0.67; Hf 2.86 0.68 -1.53; N 0.73 0.73 3.19; N 0.73 3.19 0.72; N 3.19 0.72 0.72", "strain energy of the fixed cell, eV": 0.3}}}, "compared": {"Hf-rich (where N vacancies cost nothing)": {"lowest of these sites": {"r²SCAN": "Hf site", "PBEsol": "Hf site", "RPBE": "Hf site", "optB86b-vdW": "Hf site"}, "each route's highest saddle over the guest on its lowest site, eV": {"as an interstitial": {"r²SCAN": 10.53, "PBEsol": 10.11, "RPBE": 10.0, "optB86b-vdW": 9.99}, "by Hf vacancies": {"r²SCAN": 5.0, "PBEsol": 6.2, "RPBE": 4.58, "optB86b-vdW": 5.84}}, "lowest of these routes": {"r²SCAN": "by Hf vacancies", "PBEsol": "by Hf vacancies", "RPBE": "by Hf vacancies", "optB86b-vdW": "by Hf vacancies"}}, "N-rich (where Hf vacancies cost nothing)": {"lowest of these sites": {"r²SCAN": "Hf site", "PBEsol": "Hf site", "RPBE": "Hf site", "optB86b-vdW": "Hf site"}, "each route's highest saddle over the guest on its lowest site, or in a pair with a vacancy where that lies lower, eV": {"as an interstitial": {"r²SCAN": 11.45, "PBEsol": 12.06, "RPBE": 10.8, "optB86b-vdW": 11.69}, "by Hf vacancies": {"r²SCAN": 4.15, "PBEsol": 4.35, "RPBE": 3.85, "optB86b-vdW": 4.22}}, "such a pair's depth under the lowest site, with its vacancy paid for and with no clusters, eV": {"on Hf sites": {"r²SCAN": 0.03, "PBEsol": 0.05, "RPBE": 0.03, "optB86b-vdW": 0.04}}, "lowest of these routes": {"r²SCAN": "by Hf vacancies", "PBEsol": "by Hf vacancies", "RPBE": "by Hf vacancies", "optB86b-vdW": "by Hf vacancies"}}}, "run_times": ["r²SCAN relaxation of the perfect supercell, in our DFT code (128 atoms): 129 s on 16 vCPUs (AMD EPYC).", "r²SCAN single points at the full cutoff, on the fine mesh with a search for lower electronic states, and on the coarse mesh, in our DFT code, 4 runs (128 to 129 atoms): 49 to 67 s each on one H100.", "single points in PBEsol, RPBE, optB86b-vdW, in our DFT code, 3 runs (128 to 129 atoms): 206 to 1,117 s each on 8 vCPUs (AMD EPYC, Intel Xeon).", "relaxations of a reference crystal or molecule in each functional, in our DFT code, 8 runs (2 atoms): 7 to 22 s each on 8 vCPUs (AMD EPYC).", "a search for single sites' forms with the learned potential PET-OMat-S 1.0, which only proposes structures (128 atoms): 71 s on 4 vCPUs (AMD EPYC).", "r²SCAN relaxations of one site, in our DFT code (128 atoms): 553 s on 8 vCPUs (AMD EPYC).", "r²SCAN single points at the full cutoff, on the fine mesh with a search for lower electronic states, and on the coarse mesh, in our DFT code (128 atoms): 2,281 s on 32 vCPUs (Intel Xeon).", "a search for forms and paths with the learned potential PET-OMat-S 1.0, which only proposes structures (129 atoms): 1,414 s on 8 vCPUs (AMD EPYC).", "a stretch of the search for the lowest path, which is many r²SCAN relaxations and elastic bands, in our DFT code, 2 runs (129 atoms): 2 to 3,530 s each on 16 vCPUs (AMD EPYC).", "single points in HSE06, in our DFT code (129 atoms): 95 s on one H200."]}